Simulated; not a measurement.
{"step": "CH3CHCH2N(CH3)CH3* → CH3N(CH3)CH2CHCH2* + H*", "face": "NiSi(010)", "about": "Part of a network of reactions for the thermal atomic layer deposition of NiSi on itself. The slab was cut from the crystal at rev-vdW-DF2's lattice (a = 5.156, b = 3.364, c = 5.600 Å), and is 6.7 Å thick, with its lowest 40% of atoms held and Ni and Si outermost. In rev-vdW-DF2 its surface energy is 16% above that of the lowest face that was tried, (111), at chemical potentials midway between those of the film's equilibria with its two neighbouring solids. In rev-vdW-DF2's tests of this slab with Cl, CO and an adatom, a finer k-mesh than the energies' moved an energy of adsorption by up to 0.01 eV (0.9%), a wider cell (where the site was the same) by 0.05 eV (3.9%), and more held layers by 0.03 eV (2.3%), where the percentages are of those energies' mean size. Large adsorbates in the wide cell also shift the top atoms sideways, by up to 0.5 Å, which those tests don't cover. ", "method": "Plane-wave PAW DFT in our DFT code. rev-vdW-DF2 made the structures and vibrations, from starts that learned potentials proposed, and r²SCAN+rVV10, optB88-vdW and RPBE are single points on those structures. optB88-vdW is close kin to rev-vdW-DF2, so their agreement shows little, and RPBE has no dispersion, so it binds large fragments too weakly. A star marks what is adsorbed. Each fragment is alone in its cell on a clean face, where a film that grows is crowded and rough. Energies are electronic, with no zero-point energy unless they say so. The slab is Ni40Si40, with its lowest 32 atoms held, in a cell of 1.16 nm² by 22.5 Å, with a dipole correction. Its k-mesh is 2×2 shifted for structures and 3×3 shifted for energies, which are extrapolated from a Gaussian smearing of 0.2 eV. Each energy had a search for lower electronic states. rev-vdW-DF2's also tested for a magnet, and the other methods have spin only where it found one. Wavenumbers are with the slab held still, so by the reduced mass the stretch of a bond to one of its atoms is too low, by up to about half where that atom is much the lighter. Reactants and products are each at their lowest found, and apart, from runs that aren't among those timed here. Atoms count as bonded within 1.22 times the sum of their covalent radii plus 0.1 Å, and hollows of different stacking aren't told apart.", "search": "The learned potential PET-MAD began 18 scans and 40 guesses with the bonds half made, and refined the lowest, which it also tried at 24 other places. Another learned potential climbed from 32 copies of the lowest tops. DFT tried 4 of the lowest paths, and a lower one may exist. Moves between sites and conformers are taken to be faster than the step. One calculator jumped between all these structures, which is the likely cause of any warning on its trajectory's energy.", "known_errors": ["Against 15 barriers of small molecules on Ru, Rh, Ir and NiAl, derived from measurements (three are those of functionals that match molecular beams, one of them RPBE), the mean absolute error was 0.41 eV (46% of the mean size) in rev-vdW-DF2, 0.50 (55%) in r²SCAN+rVV10, 0.35 (39%) in optB88-vdW and 0.16 (18%) in RPBE. On average rev-vdW-DF2 put the 7 from the gas 0.56 eV (77%) too low, the 5 splittings on the surface 0.29 eV (31%) too low and the 3 recombinations 0.28 eV (22%) too high. In rev-vdW-DF2, 29 differences between them of over 0.2 eV (0.87 on average) were 58% off, and 86% had the right sign. So rev-vdW-DF2 missed our pass mark (0.2 eV and 25%, with differences under 50% off and 85% right in sign). RPBE met it. Trends between faces are barely tested. No measured case had a halogen, a precursor or a large ligand, or was on Mo or a silicide.", "A random 162 steps were searched again on PET-MAD alone, about three times as hard and from another seed. In rev-vdW-DF2 its top was over 0.1 eV lower (about 14% of a typical barrier) in 24, and that much higher in 11. Only 10 of the lower ones were converged saddles that lead to the products, and those were at most 0.5 eV lower.", "As a test of the program alone, VASP made r²SCAN+rVV10 single points on the same structures for 1099 steps of smaller fragments without spin. Its barriers differed from our DFT code's by a mean 0.004 eV (0.6% of their mean size), and by at most 0.03."], "outcome": "The top is a saddle that was converged on DFT's forces, with a negative curvature along its mode. DFT relaxations from its two sides gave the structures before and after it. Those could stop at 0.05 eV/Å, so either may be a shelf and no true minimum.", "top_above_the_reactants_eV": {"rev-vdW-DF2": 1.51, "r²SCAN+rVV10": 1.62, "optB88-vdW": 1.59, "RPBE": 1.61, "range": "0.11 eV, 7% of their mean size (0.11 eV without RPBE)"}, "reaction_energy_eV": {"rev-vdW-DF2": -0.36, "r²SCAN+rVV10": -0.54, "optB88-vdW": -0.33, "RPBE": -0.19, "range": "0.35 eV, 99% of their mean size (0.21 eV without RPBE)", "signs": "agree"}, "rates": {"about": "By transition-state theory, at kT/h over the highest in free energy of the top and the two sides, with no tunnelling, diffusion or count of equivalent paths. Where two fragments meet, a constant is per site, and is to be multiplied by both coverages. The adsorbate's atoms vibrate harmonically on a rigid slab, with imaginary modes and those under 50 cm⁻¹ raised to that, which understates the entropy of what is loosely bound.", "°C": [200, 300, 400], "forward": {"rev-vdW-DF2_zero_point_change_to_the_top_eV": -0.18, "rev-vdW-DF2_prefactor_over_the_top_at_300_°C_per_s": "3.4e+12", "log10_rate_constant_per_s": {"rev-vdW-DF2": [-1.7, 0.9, 2.7], "r²SCAN+rVV10": [-2.8, -0.1, 1.8], "optB88-vdW": [-2.6, 0.1, 2.0], "RPBE": [-2.8, -0.1, 1.9], "range": [1.1, 1.0, 0.9], "range_without_RPBE": [1.1, 1.0, 0.9]}}, "backward": {"rev-vdW-DF2_zero_point_change_to_the_top_eV": -0.07, "rev-vdW-DF2_prefactor_over_the_top_at_300_°C_per_s": "2.0e+13", "log10_rate_constant_per_s": {"rev-vdW-DF2": [-5.9, -2.5, -0.1], "r²SCAN+rVV10": [-9.0, -5.1, -2.3], "optB88-vdW": [-6.5, -3.0, -0.5], "RPBE": [-5.3, -2.0, 0.4], "range": [3.7, 3.1, 2.7], "range_without_RPBE": [3.1, 2.6, 2.2]}}}, "in_rev-vdW-DF2": {"apart": {"CH3CHCH2N(CH3)CH3*": "C to 1 Si; N to 1 Si", "CH3N(CH3)CH2CHCH2*": "C to 1 Si (×2); N to 1 Si", "H*": "H to 1 Si"}, "along_the_path": {"before": {"eV_against_the_top_on_the_structures_mesh": -1.51, "parting_C1–H2_Å": 1.1, "bonded": "C to 1 Si; N to 1 Si"}, "top": {"eV_against_the_top_on_the_structures_mesh": 0.0, "parting_C1–H2_Å": 1.73, "bonded": "C to 1 Ni; H to 2 Ni; C to 1 Si; N to 1 Si"}, "after": {"eV_against_the_top_on_the_structures_mesh": -0.15, "parting_C1–H2_Å": 2.41, "bonded": "C to 1 Ni and 1 Si; H to 2 Ni; C to 1 Si; N to 1 Si"}}, "at_the_top": {"bonds_to_the_slab_Å": {"C1–Ni(s)": [2.24], "H2–Ni(s)": [1.57, 1.77], "C5–Si(s)": [1.9], "N10–Si(s)": [2.15]}, "own_bonds_Å": {"C1–C5": 1.53, "C5–C7": 1.52, "C7–N10": 1.51, "N10–C11": 1.49, "N10–C15": 1.49}, "bader_charge_e": -0.86, "bader_charges_e": {"C1": -0.17, "C5": -0.6, "C7": 0.27, "N10": -1.06, "C11": 0.27, "C15": 0.27}, "work_function_eV": {"clean": 5.01, "with_it": 3.76}, "d_band_centre_of_the_bonded_atoms_when_clean_eV": -1.77, "largest_move_of_a_slab_atom_Å": 0.36, "wavenumbers_cm-1": "669i 91 107 125 180 201 231 269 283 323 339 380 426 480 486 558 662 684 791 884 914 928 957 988 1025 1050 1070 1091 1147 1159 1204 1241 1274 1339 1380 1385 1405 1415 1423 1432 1440 1447 1525 2861 2910 2915 2925 2941 2974 2985 3000 3028 3030 3044", "structure_Å": "C1 0.00 0.00 2.16; H2 -1.21 -0.61 1.07; H3 0.33 1.03 2.37; H4 -0.70 -0.35 2.93; C5 1.13 -0.96 1.80; H6 2.10 -0.46 1.97; C7 1.08 -2.34 2.43; H8 1.02 -2.27 3.54; H9 0.19 -2.88 2.08; N10 2.28 -3.21 2.12; C11 3.50 -2.62 2.74; H12 3.78 -1.69 2.23; H13 3.30 -2.41 3.81; H14 4.33 -3.33 2.64; C15 2.05 -4.54 2.75; H16 2.00 -4.42 3.85; H17 2.88 -5.21 2.49; H18 1.11 -4.96 2.39; Ni(s) -0.88 0.66 0.20; Ni(s) -1.44 -1.80 -0.22; Si(s) 0.77 -0.97 -0.07; Si(s) 2.81 -3.45 0.06"}}, "run_times": ["a search for a fragment's poses with the learned potential PET-MAD (98 atoms): 712 s on 16 vCPUs (AMD EPYC).", "a search for a step's saddles with the learned potential PET-MAD (98 atoms): 904 s on 16 vCPUs (Intel Xeon).", "rev-vdW-DF2 search for a saddle and its ends in our DFT code, with the learned potential PET-MAD choosing the steps, 2 runs (98 atoms): 484 to 1,173 s each on 16 vCPUs (Intel Xeon).", "rev-vdW-DF2 relaxation of a slab in our DFT code (80 atoms): 40 s on 16 vCPUs (Intel Xeon).", "rev-vdW-DF2 single point on a slab in our DFT code, with a search for lower electronic states, 3 runs (80 to 98 atoms): 25 to 565 s each on 16 vCPUs (AMD EPYC, Intel Xeon).", "r²SCAN+rVV10 single point on a slab in our DFT code, with a search for lower electronic states, 2 runs (80 to 98 atoms): 164 to 243 s each on 16 vCPUs (AMD EPYC, Intel Xeon).", "optB88-vdW single point on a slab in our DFT code, with a search for lower electronic states, 2 runs (80 to 98 atoms): 48 to 55 s each on 16 vCPUs (AMD EPYC, Intel Xeon).", "RPBE single point on a slab in our DFT code, with a search for lower electronic states, 2 runs (80 to 98 atoms): 28 to 50 s each on 16 vCPUs (AMD EPYC).", "searches for saddles and their ends with a learned potential, and not DFT (98 atoms): 22 s on one shared H100.", "rev-vdW-DF2 force constants of an adsorbate by finite differences in our DFT code, 3 runs (98 atoms): 639 to 824 s each on 16 vCPUs (AMD EPYC, Intel Xeon)."]}